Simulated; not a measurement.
{"series": "Added O atoms in amorphous Ga–Zn oxide (Ga:Zn = 2:1)", "what_changes": "the site", "about": "These values are gathered from the members' own records, and the series may have further members that aren't given here. A pair of members is compared in the methods that have both. The methods disagree on it if two put it in opposite orders, each by more than any stated margin, and it's otherwise too close to tell if one is within that margin. Signs are counted likewise. A percentage is null where the mean size is within the margin. Agreement between methods doesn't show that they're right.", "quantities": [{"quantity": "the barrier of the lowest hop found at charge −2 (the spare oxide ion moves on), in eV"}, {"quantity": "the barrier of the lowest hop found at charge 0 (the O–O bond passes to another pair of O), in eV"}, {"quantity": "the level (0/−2) from the conduction edge, in eV", "methods_and_checks": ["Plane-wave PAW DFT in our DFT code, in periodic amorphous cells of about 72 metal atoms that a learned potential quenched and r²SCAN relaxed. r²SCAN found the structures, and the hybrids are single points there. DD-PBE0 has 1/ε∞ of exact exchange, and HISS is a double range-separated hybrid. Each site is an O that was chosen at random, apart from its cell's others. \"HSE06, relaxed\" is no single point, but has each structure converged again in HSE06. At each charge DFT relaxed starting structures about the site. Where a first round of those gave a form of the wanted sort, with an even number of electrons, a learned potential proposed more. The lowest form of that sort was taken, which needn't be the lowest in the cell. Where hops were searched, it then settled, step by step, into any lower minimum that it reaches with its charge kept, either over less than 0.2 eV or, if that minimum is no hop away, by a way no higher than its lowest hop. The film wasn't annealed about it. At −2 the added O is an oxide ion like the rest, and is taken to be the one that is left over when all O are matched to the perfect film's sites by the least movement. At 0 two O are bonded, as a peroxide. The first starts lay within about 3.5 Å of the chosen O, and were followed wherever they relaxed to. The charge −1, which has one hole within 4.2 Å of the added O, was searched from their forms. A single hole counts as trapped if two atoms have at least 0.45 of its spin in r²SCAN, by Hirshfeld's moments. r²SCAN tends to spread a hole, and to distort the film too little about it. It may find none where a hybrid would, and the hybrids' single points may bind one too weakly. That, or a missed form, would make the correlation energy U too low. So a hole was also relaxed in HSE06 directly, with the metals pushed back from one O near the defect, and the spin set there. It began from r²SCAN's lowest minimum, or from the form with no hole, and r²SCAN's starts may include its result. In \"HSE06, relaxed\", levels and comparisons between sites take the lower of the two forms, unless that hole went over 4.2 Å away. Where it's over 0.1 eV the lower, those comparisons leave out the other methods' values that involve this charge, as a film's means always do. They leave out those values in every method where HSE06's hole didn't stay at the defect, and r²SCAN's lies over 0.2 eV above one that spread or went elsewhere. A formation energy has the Fermi level at the same method's conduction edge, counts O from ½O₂ at rest, and has Kumagai and Oba's correction for a charge's images. A level (q/q′) is the Fermi level at which those charges' lowest forms tie. Unless they say otherwise, levels are counted from the same method's conduction edge in the perfect cell, with its atoms at rest, so a positive one is in the band. The valence edge is that cell's highest filled level, and a level under it means that the holes would rather be in the band. Two charges' forms may lie at different places, and what is calculated from both then includes the energy of that move. A site that has no such form, as one that traps nothing, has no value. At 30 sites of ten such defects in three compositions, r²SCAN's search was repeated with up to twice the starts and other random shakes. Of their 55 forms, 51 kept their energy within 0.05 eV. The other four differed by 0.3 to 0.5 eV (20 to 35% of r²SCAN's mean gap), two each way, so a search can miss a lower form. In cells four times as large, relaxed again in r²SCAN at the lower cutoff and with no new search, 55 formation energies moved by 0.13 eV, and 39 levels by 0.12 (root mean squares; both about 9% of that gap). Those of charged added O, of two holes and of two trapped electrons moved by up to 0.5. At the same structures, 16 r²SCAN levels differed in VASP by 0.04 eV, and 47 formation energies by 0.08 (root mean squares; 3 and 6% of that gap). From each method's conduction edge, 27 two-electron levels of added O, and of N, F or Cl in an O's place, lay on average 0.60 eV higher in r²SCAN than in the RPA with G₀W₀'s edge, and 0.42 higher in HSE06 (20 and 14% of G₀W₀'s gap). DD-PBE0's and HISS's differed from the RPA's by 2 and 4% of it (root mean squares). No energy or level of this defect in an amorphous film was compared with a measurement, so those and their trends with composition are unchecked. We found no sound measured energy of a peroxide of In, Ga or Zn. In crystals, the enthalpies of making Li₂O₂, SrO₂ and BaO₂ from their metals' oxides and O₂ were compared with measured ones, at 298 K and with r²SCAN's harmonic modes. HSE06's were too high by 0.29 eV for each added O (a root mean square; 49% of their size), which misses our bar of 0.2 eV, DD-PBE0's by 49%, HISS's by 41% and r²SCAN's by 27%. HSE06's changes between metals were off by 17% of the measured changes, within our bar of 50%. HSE06's gap of amorphous InGaZnO₄ is 21% under measured ones, and DD-PBE0's and HISS's are 8 to 9% over."], "members": [{"member": "cell 1, site 114", "r²SCAN": -1.48}, {"member": "cell 1, site 127", "note": "Its charges' forms lie 6.2 Å apart.", "r²SCAN": -1.45}, {"member": "cell 2, site 149", "note": "Its charges' forms lie 7.3 Å apart.", "r²SCAN": -1.62}, {"member": "cell 2, site 156", "r²SCAN": -1.55}, {"member": "cell 3, site 167", "note": "Its charges' forms lie 5.0 Å apart.", "r²SCAN": -1.25}, {"member": "cell 3, site 93", "note": "Its charges' forms lie 3.2 Å apart."}, {"member": "cell 4, site 104", "note": "Its charges' forms lie 6.7 Å apart. A form of it settled lower while its hops were searched.", "r²SCAN": -1.49}, {"member": "cell 4, site 161", "r²SCAN": -1.04}, {"member": "cell 5, site 118", "note": "Its charges' forms lie 6.9 Å apart. A form of it settled lower while its hops were searched.", "r²SCAN": -1.43}, {"member": "cell 5, site 164", "note": "Its charges' forms lie 7.5 Å apart.", "r²SCAN": -1.7}, {"member": "cell 6, site 112", "note": "Its defect led to a lower form of the cell. Its charges' forms lie 6.9 Å apart.", "r²SCAN": -1.44}, {"member": "cell 6, site 79", "note": "Its charges' forms lie 5.7 Å apart. A form of it settled lower while its hops were searched.", "r²SCAN": -1.27}, {"member": "cell 7, site 112", "note": "Its charges' forms lie 6.7 Å apart.", "r²SCAN": -1.16}, {"member": "cell 7, site 136", "note": "Its charges' forms lie 6.0 Å apart.", "r²SCAN": -1.51}, {"member": "cell 8, site 138", "note": "Its defect led to a lower form of the cell. Its charges' forms lie 2.5 Å apart.", "r²SCAN": -1.38}, {"member": "cell 8, site 148", "r²SCAN": -1.48}]}, {"quantity": "the level (0/−1) from the conduction edge, in eV", "methods_and_checks": ["Plane-wave PAW DFT in our DFT code, in periodic amorphous cells of about 72 metal atoms that a learned potential quenched and r²SCAN relaxed. r²SCAN found the structures, and the hybrids are single points there. DD-PBE0 has 1/ε∞ of exact exchange, and HISS is a double range-separated hybrid. Each site is an O that was chosen at random, apart from its cell's others. \"HSE06, relaxed\" is no single point, but has each structure converged again in HSE06. At each charge DFT relaxed starting structures about the site. Where a first round of those gave a form of the wanted sort, with an even number of electrons, a learned potential proposed more. The lowest form of that sort was taken, which needn't be the lowest in the cell. Where hops were searched, it then settled, step by step, into any lower minimum that it reaches with its charge kept, either over less than 0.2 eV or, if that minimum is no hop away, by a way no higher than its lowest hop. The film wasn't annealed about it. At −2 the added O is an oxide ion like the rest, and is taken to be the one that is left over when all O are matched to the perfect film's sites by the least movement. At 0 two O are bonded, as a peroxide. The first starts lay within about 3.5 Å of the chosen O, and were followed wherever they relaxed to. The charge −1, which has one hole within 4.2 Å of the added O, was searched from their forms. A single hole counts as trapped if two atoms have at least 0.45 of its spin in r²SCAN, by Hirshfeld's moments. r²SCAN tends to spread a hole, and to distort the film too little about it. It may find none where a hybrid would, and the hybrids' single points may bind one too weakly. That, or a missed form, would make the correlation energy U too low. So a hole was also relaxed in HSE06 directly, with the metals pushed back from one O near the defect, and the spin set there. It began from r²SCAN's lowest minimum, or from the form with no hole, and r²SCAN's starts may include its result. In \"HSE06, relaxed\", levels and comparisons between sites take the lower of the two forms, unless that hole went over 4.2 Å away. Where it's over 0.1 eV the lower, those comparisons leave out the other methods' values that involve this charge, as a film's means always do. They leave out those values in every method where HSE06's hole didn't stay at the defect, and r²SCAN's lies over 0.2 eV above one that spread or went elsewhere. A formation energy has the Fermi level at the same method's conduction edge, counts O from ½O₂ at rest, and has Kumagai and Oba's correction for a charge's images. A level (q/q′) is the Fermi level at which those charges' lowest forms tie. Unless they say otherwise, levels are counted from the same method's conduction edge in the perfect cell, with its atoms at rest, so a positive one is in the band. The valence edge is that cell's highest filled level, and a level under it means that the holes would rather be in the band. Two charges' forms may lie at different places, and what is calculated from both then includes the energy of that move. A site that has no such form, as one that traps nothing, has no value. At 30 sites of ten such defects in three compositions, r²SCAN's search was repeated with up to twice the starts and other random shakes. Of their 55 forms, 51 kept their energy within 0.05 eV. The other four differed by 0.3 to 0.5 eV (20 to 35% of r²SCAN's mean gap), two each way, so a search can miss a lower form. In cells four times as large, relaxed again in r²SCAN at the lower cutoff and with no new search, 55 formation energies moved by 0.13 eV, and 39 levels by 0.12 (root mean squares; both about 9% of that gap). Those of charged added O, of two holes and of two trapped electrons moved by up to 0.5. At the same structures, 16 r²SCAN levels differed in VASP by 0.04 eV, and 47 formation energies by 0.08 (root mean squares; 3 and 6% of that gap). From each method's conduction edge, 27 two-electron levels of added O, and of N, F or Cl in an O's place, lay on average 0.60 eV higher in r²SCAN than in the RPA with G₀W₀'s edge, and 0.42 higher in HSE06 (20 and 14% of G₀W₀'s gap). DD-PBE0's and HISS's differed from the RPA's by 2 and 4% of it (root mean squares). No energy or level of this defect in an amorphous film was compared with a measurement, so those and their trends with composition are unchecked. We found no sound measured energy of a peroxide of In, Ga or Zn. In crystals, the enthalpies of making Li₂O₂, SrO₂ and BaO₂ from their metals' oxides and O₂ were compared with measured ones, at 298 K and with r²SCAN's harmonic modes. HSE06's were too high by 0.29 eV for each added O (a root mean square; 49% of their size), which misses our bar of 0.2 eV, DD-PBE0's by 49%, HISS's by 41% and r²SCAN's by 27%. HSE06's changes between metals were off by 17% of the measured changes, within our bar of 50%. HSE06's gap of amorphous InGaZnO₄ is 21% under measured ones, and DD-PBE0's and HISS's are 8 to 9% over."], "members": [{"member": "cell 1, site 114", "r²SCAN": -1.4}, {"member": "cell 1, site 127", "note": "Its charges' forms lie 6.2 Å apart."}, {"member": "cell 2, site 149", "note": "Its charges' forms lie 7.5 Å apart.", "r²SCAN": -1.6}, {"member": "cell 2, site 156", "r²SCAN": -1.47}, {"member": "cell 3, site 167", "note": "Its charges' forms lie 5.0 Å apart.", "r²SCAN": -0.87}, {"member": "cell 3, site 93", "note": "Its charges' forms lie 3.2 Å apart."}, {"member": "cell 4, site 104", "note": "Its charges' forms lie 5.7 Å apart.", "r²SCAN": -1.03}, {"member": "cell 4, site 161", "r²SCAN": -1.01}, {"member": "cell 5, site 118", "note": "Its charges' forms lie 5.7 Å apart.", "r²SCAN": -1.29}, {"member": "cell 5, site 164", "note": "Its charges' forms lie 7.6 Å apart."}, {"member": "cell 6, site 112", "note": "Its defect led to a lower form of the cell. Its charges' forms lie 6.8 Å apart.", "r²SCAN": -1.28}, {"member": "cell 6, site 79", "note": "Its charges' forms lie 5.9 Å apart.", "r²SCAN": -1.12}, {"member": "cell 7, site 112", "note": "Its charges' forms lie 6.6 Å apart.", "r²SCAN": -1.22}, {"member": "cell 7, site 136", "note": "Its charges' forms lie 5.8 Å apart.", "r²SCAN": -1.77}, {"member": "cell 8, site 138", "note": "Its defect led to a lower form of the cell. Its charges' forms lie 2.4 Å apart.", "r²SCAN": -1.48}, {"member": "cell 8, site 148", "r²SCAN": -1.1}]}, {"quantity": "the level (−1/−2) from the conduction edge, in eV", "methods_and_checks": ["Plane-wave PAW DFT in our DFT code, in periodic amorphous cells of about 72 metal atoms that a learned potential quenched and r²SCAN relaxed. r²SCAN found the structures, and the hybrids are single points there. DD-PBE0 has 1/ε∞ of exact exchange, and HISS is a double range-separated hybrid. Each site is an O that was chosen at random, apart from its cell's others. \"HSE06, relaxed\" is no single point, but has each structure converged again in HSE06. At each charge DFT relaxed starting structures about the site. Where a first round of those gave a form of the wanted sort, with an even number of electrons, a learned potential proposed more. The lowest form of that sort was taken, which needn't be the lowest in the cell. Where hops were searched, it then settled, step by step, into any lower minimum that it reaches with its charge kept, either over less than 0.2 eV or, if that minimum is no hop away, by a way no higher than its lowest hop. The film wasn't annealed about it. At −2 the added O is an oxide ion like the rest, and is taken to be the one that is left over when all O are matched to the perfect film's sites by the least movement. At 0 two O are bonded, as a peroxide. The first starts lay within about 3.5 Å of the chosen O, and were followed wherever they relaxed to. The charge −1, which has one hole within 4.2 Å of the added O, was searched from their forms. A single hole counts as trapped if two atoms have at least 0.45 of its spin in r²SCAN, by Hirshfeld's moments. r²SCAN tends to spread a hole, and to distort the film too little about it. It may find none where a hybrid would, and the hybrids' single points may bind one too weakly. That, or a missed form, would make the correlation energy U too low. So a hole was also relaxed in HSE06 directly, with the metals pushed back from one O near the defect, and the spin set there. It began from r²SCAN's lowest minimum, or from the form with no hole, and r²SCAN's starts may include its result. In \"HSE06, relaxed\", levels and comparisons between sites take the lower of the two forms, unless that hole went over 4.2 Å away. Where it's over 0.1 eV the lower, those comparisons leave out the other methods' values that involve this charge, as a film's means always do. They leave out those values in every method where HSE06's hole didn't stay at the defect, and r²SCAN's lies over 0.2 eV above one that spread or went elsewhere. A formation energy has the Fermi level at the same method's conduction edge, counts O from ½O₂ at rest, and has Kumagai and Oba's correction for a charge's images. A level (q/q′) is the Fermi level at which those charges' lowest forms tie. Unless they say otherwise, levels are counted from the same method's conduction edge in the perfect cell, with its atoms at rest, so a positive one is in the band. The valence edge is that cell's highest filled level, and a level under it means that the holes would rather be in the band. Two charges' forms may lie at different places, and what is calculated from both then includes the energy of that move. A site that has no such form, as one that traps nothing, has no value. At 30 sites of ten such defects in three compositions, r²SCAN's search was repeated with up to twice the starts and other random shakes. Of their 55 forms, 51 kept their energy within 0.05 eV. The other four differed by 0.3 to 0.5 eV (20 to 35% of r²SCAN's mean gap), two each way, so a search can miss a lower form. In cells four times as large, relaxed again in r²SCAN at the lower cutoff and with no new search, 55 formation energies moved by 0.13 eV, and 39 levels by 0.12 (root mean squares; both about 9% of that gap). Those of charged added O, of two holes and of two trapped electrons moved by up to 0.5. At the same structures, 16 r²SCAN levels differed in VASP by 0.04 eV, and 47 formation energies by 0.08 (root mean squares; 3 and 6% of that gap). From each method's conduction edge, 27 two-electron levels of added O, and of N, F or Cl in an O's place, lay on average 0.60 eV higher in r²SCAN than in the RPA with G₀W₀'s edge, and 0.42 higher in HSE06 (20 and 14% of G₀W₀'s gap). DD-PBE0's and HISS's differed from the RPA's by 2 and 4% of it (root mean squares). No energy or level of this defect in an amorphous film was compared with a measurement, so those and their trends with composition are unchecked. We found no sound measured energy of a peroxide of In, Ga or Zn. In crystals, the enthalpies of making Li₂O₂, SrO₂ and BaO₂ from their metals' oxides and O₂ were compared with measured ones, at 298 K and with r²SCAN's harmonic modes. HSE06's were too high by 0.29 eV for each added O (a root mean square; 49% of their size), which misses our bar of 0.2 eV, DD-PBE0's by 49%, HISS's by 41% and r²SCAN's by 27%. HSE06's changes between metals were off by 17% of the measured changes, within our bar of 50%. HSE06's gap of amorphous InGaZnO₄ is 21% under measured ones, and DD-PBE0's and HISS's are 8 to 9% over."], "members": [{"member": "cell 1, site 114", "r²SCAN": -1.56}, {"member": "cell 1, site 127", "r²SCAN": -1.56}, {"member": "cell 2, site 149", "r²SCAN": -1.63}, {"member": "cell 2, site 156", "r²SCAN": -1.63}, {"member": "cell 3, site 167", "r²SCAN": -1.62}, {"member": "cell 3, site 93"}, {"member": "cell 4, site 104", "note": "A form of it settled lower while its hops were searched.", "r²SCAN": -1.95}, {"member": "cell 4, site 161", "r²SCAN": -1.07}, {"member": "cell 5, site 118", "note": "Its charges' forms lie 2.7 Å apart. A form of it settled lower while its hops were searched.", "r²SCAN": -1.56}, {"member": "cell 5, site 164"}, {"member": "cell 6, site 112", "note": "Its defect led to a lower form of the cell.", "r²SCAN": -1.6}, {"member": "cell 6, site 79", "note": "A form of it settled lower while its hops were searched.", "r²SCAN": -1.42}, {"member": "cell 7, site 112", "r²SCAN": -1.1}, {"member": "cell 7, site 136", "r²SCAN": -1.26}, {"member": "cell 8, site 138", "note": "Its defect led to a lower form of the cell.", "r²SCAN": -1.27}, {"member": "cell 8, site 148", "note": "Its charges' forms lie 3.1 Å apart.", "r²SCAN": -1.85}], "agreement": {"margin": 0.05, "all methods": {"on_each_member's_sign": {"agree": 14, "disagree": 0}, "on_each_pair's_order": {"agree": 63, "disagree": 8, "too_close_to_tell": 20}}}}, {"quantity": "the level (0/−2) over the valence edge, in eV", "methods_and_checks": ["Plane-wave PAW DFT in our DFT code, in periodic amorphous cells of about 72 metal atoms that a learned potential quenched and r²SCAN relaxed. r²SCAN found the structures, and the hybrids are single points there. DD-PBE0 has 1/ε∞ of exact exchange, and HISS is a double range-separated hybrid. Each site is an O that was chosen at random, apart from its cell's others. \"HSE06, relaxed\" is no single point, but has each structure converged again in HSE06. At each charge DFT relaxed starting structures about the site. Where a first round of those gave a form of the wanted sort, with an even number of electrons, a learned potential proposed more. The lowest form of that sort was taken, which needn't be the lowest in the cell. Where hops were searched, it then settled, step by step, into any lower minimum that it reaches with its charge kept, either over less than 0.2 eV or, if that minimum is no hop away, by a way no higher than its lowest hop. The film wasn't annealed about it. At −2 the added O is an oxide ion like the rest, and is taken to be the one that is left over when all O are matched to the perfect film's sites by the least movement. At 0 two O are bonded, as a peroxide. The first starts lay within about 3.5 Å of the chosen O, and were followed wherever they relaxed to. The charge −1, which has one hole within 4.2 Å of the added O, was searched from their forms. A single hole counts as trapped if two atoms have at least 0.45 of its spin in r²SCAN, by Hirshfeld's moments. r²SCAN tends to spread a hole, and to distort the film too little about it. It may find none where a hybrid would, and the hybrids' single points may bind one too weakly. That, or a missed form, would make the correlation energy U too low. So a hole was also relaxed in HSE06 directly, with the metals pushed back from one O near the defect, and the spin set there. It began from r²SCAN's lowest minimum, or from the form with no hole, and r²SCAN's starts may include its result. In \"HSE06, relaxed\", levels and comparisons between sites take the lower of the two forms, unless that hole went over 4.2 Å away. Where it's over 0.1 eV the lower, those comparisons leave out the other methods' values that involve this charge, as a film's means always do. They leave out those values in every method where HSE06's hole didn't stay at the defect, and r²SCAN's lies over 0.2 eV above one that spread or went elsewhere. A formation energy has the Fermi level at the same method's conduction edge, counts O from ½O₂ at rest, and has Kumagai and Oba's correction for a charge's images. A level (q/q′) is the Fermi level at which those charges' lowest forms tie. Unless they say otherwise, levels are counted from the same method's conduction edge in the perfect cell, with its atoms at rest, so a positive one is in the band. The valence edge is that cell's highest filled level, and a level under it means that the holes would rather be in the band. Two charges' forms may lie at different places, and what is calculated from both then includes the energy of that move. A site that has no such form, as one that traps nothing, has no value. At 30 sites of ten such defects in three compositions, r²SCAN's search was repeated with up to twice the starts and other random shakes. Of their 55 forms, 51 kept their energy within 0.05 eV. The other four differed by 0.3 to 0.5 eV (20 to 35% of r²SCAN's mean gap), two each way, so a search can miss a lower form. In cells four times as large, relaxed again in r²SCAN at the lower cutoff and with no new search, 55 formation energies moved by 0.13 eV, and 39 levels by 0.12 (root mean squares; both about 9% of that gap). Those of charged added O, of two holes and of two trapped electrons moved by up to 0.5. At the same structures, 16 r²SCAN levels differed in VASP by 0.04 eV, and 47 formation energies by 0.08 (root mean squares; 3 and 6% of that gap). From each method's conduction edge, 27 two-electron levels of added O, and of N, F or Cl in an O's place, lay on average 0.60 eV higher in r²SCAN than in the RPA with G₀W₀'s edge, and 0.42 higher in HSE06 (20 and 14% of G₀W₀'s gap). DD-PBE0's and HISS's differed from the RPA's by 2 and 4% of it (root mean squares). No energy or level of this defect in an amorphous film was compared with a measurement, so those and their trends with composition are unchecked. We found no sound measured energy of a peroxide of In, Ga or Zn. In crystals, the enthalpies of making Li₂O₂, SrO₂ and BaO₂ from their metals' oxides and O₂ were compared with measured ones, at 298 K and with r²SCAN's harmonic modes. HSE06's were too high by 0.29 eV for each added O (a root mean square; 49% of their size), which misses our bar of 0.2 eV, DD-PBE0's by 49%, HISS's by 41% and r²SCAN's by 27%. HSE06's changes between metals were off by 17% of the measured changes, within our bar of 50%. HSE06's gap of amorphous InGaZnO₄ is 21% under measured ones, and DD-PBE0's and HISS's are 8 to 9% over."], "members": [{"member": "cell 1, site 114", "r²SCAN": 0.61}, {"member": "cell 1, site 127", "note": "Its charges' forms lie 6.2 Å apart.", "r²SCAN": 0.64}, {"member": "cell 2, site 149", "note": "Its charges' forms lie 7.3 Å apart.", "r²SCAN": -0.07}, {"member": "cell 2, site 156", "r²SCAN": 0.0}, {"member": "cell 3, site 167", "note": "Its charges' forms lie 5.0 Å apart.", "r²SCAN": 0.39}, {"member": "cell 3, site 93", "note": "Its charges' forms lie 3.2 Å apart.", "r²SCAN": 0.13}, {"member": "cell 4, site 104", "note": "Its charges' forms lie 6.7 Å apart. A form of it settled lower while its hops were searched.", "r²SCAN": 0.45}, {"member": "cell 4, site 161", "r²SCAN": 0.89}, {"member": "cell 5, site 118", "note": "Its charges' forms lie 6.9 Å apart. A form of it settled lower while its hops were searched.", "r²SCAN": 0.61}, {"member": "cell 5, site 164", "note": "Its charges' forms lie 7.5 Å apart.", "r²SCAN": 0.34}, {"member": "cell 6, site 112", "note": "Its defect led to a lower form of the cell. Its charges' forms lie 6.9 Å apart.", "r²SCAN": 0.45}, {"member": "cell 6, site 79", "note": "Its charges' forms lie 5.7 Å apart. A form of it settled lower while its hops were searched.", "r²SCAN": 0.77}, {"member": "cell 7, site 112", "note": "Its charges' forms lie 6.7 Å apart.", "r²SCAN": 0.5}, {"member": "cell 7, site 136", "note": "Its charges' forms lie 6.0 Å apart.", "r²SCAN": 0.14}, {"member": "cell 8, site 138", "note": "Its defect led to a lower form of the cell. Its charges' forms lie 2.5 Å apart.", "r²SCAN": 0.47}, {"member": "cell 8, site 148", "r²SCAN": 0.57}]}, {"quantity": "the level (0/−1) over the valence edge, in eV", "methods_and_checks": ["Plane-wave PAW DFT in our DFT code, in periodic amorphous cells of about 72 metal atoms that a learned potential quenched and r²SCAN relaxed. r²SCAN found the structures, and the hybrids are single points there. DD-PBE0 has 1/ε∞ of exact exchange, and HISS is a double range-separated hybrid. Each site is an O that was chosen at random, apart from its cell's others. \"HSE06, relaxed\" is no single point, but has each structure converged again in HSE06. At each charge DFT relaxed starting structures about the site. Where a first round of those gave a form of the wanted sort, with an even number of electrons, a learned potential proposed more. The lowest form of that sort was taken, which needn't be the lowest in the cell. Where hops were searched, it then settled, step by step, into any lower minimum that it reaches with its charge kept, either over less than 0.2 eV or, if that minimum is no hop away, by a way no higher than its lowest hop. The film wasn't annealed about it. At −2 the added O is an oxide ion like the rest, and is taken to be the one that is left over when all O are matched to the perfect film's sites by the least movement. At 0 two O are bonded, as a peroxide. The first starts lay within about 3.5 Å of the chosen O, and were followed wherever they relaxed to. The charge −1, which has one hole within 4.2 Å of the added O, was searched from their forms. A single hole counts as trapped if two atoms have at least 0.45 of its spin in r²SCAN, by Hirshfeld's moments. r²SCAN tends to spread a hole, and to distort the film too little about it. It may find none where a hybrid would, and the hybrids' single points may bind one too weakly. That, or a missed form, would make the correlation energy U too low. So a hole was also relaxed in HSE06 directly, with the metals pushed back from one O near the defect, and the spin set there. It began from r²SCAN's lowest minimum, or from the form with no hole, and r²SCAN's starts may include its result. In \"HSE06, relaxed\", levels and comparisons between sites take the lower of the two forms, unless that hole went over 4.2 Å away. Where it's over 0.1 eV the lower, those comparisons leave out the other methods' values that involve this charge, as a film's means always do. They leave out those values in every method where HSE06's hole didn't stay at the defect, and r²SCAN's lies over 0.2 eV above one that spread or went elsewhere. A formation energy has the Fermi level at the same method's conduction edge, counts O from ½O₂ at rest, and has Kumagai and Oba's correction for a charge's images. A level (q/q′) is the Fermi level at which those charges' lowest forms tie. Unless they say otherwise, levels are counted from the same method's conduction edge in the perfect cell, with its atoms at rest, so a positive one is in the band. The valence edge is that cell's highest filled level, and a level under it means that the holes would rather be in the band. Two charges' forms may lie at different places, and what is calculated from both then includes the energy of that move. A site that has no such form, as one that traps nothing, has no value. At 30 sites of ten such defects in three compositions, r²SCAN's search was repeated with up to twice the starts and other random shakes. Of their 55 forms, 51 kept their energy within 0.05 eV. The other four differed by 0.3 to 0.5 eV (20 to 35% of r²SCAN's mean gap), two each way, so a search can miss a lower form. In cells four times as large, relaxed again in r²SCAN at the lower cutoff and with no new search, 55 formation energies moved by 0.13 eV, and 39 levels by 0.12 (root mean squares; both about 9% of that gap). Those of charged added O, of two holes and of two trapped electrons moved by up to 0.5. At the same structures, 16 r²SCAN levels differed in VASP by 0.04 eV, and 47 formation energies by 0.08 (root mean squares; 3 and 6% of that gap). From each method's conduction edge, 27 two-electron levels of added O, and of N, F or Cl in an O's place, lay on average 0.60 eV higher in r²SCAN than in the RPA with G₀W₀'s edge, and 0.42 higher in HSE06 (20 and 14% of G₀W₀'s gap). DD-PBE0's and HISS's differed from the RPA's by 2 and 4% of it (root mean squares). No energy or level of this defect in an amorphous film was compared with a measurement, so those and their trends with composition are unchecked. We found no sound measured energy of a peroxide of In, Ga or Zn. In crystals, the enthalpies of making Li₂O₂, SrO₂ and BaO₂ from their metals' oxides and O₂ were compared with measured ones, at 298 K and with r²SCAN's harmonic modes. HSE06's were too high by 0.29 eV for each added O (a root mean square; 49% of their size), which misses our bar of 0.2 eV, DD-PBE0's by 49%, HISS's by 41% and r²SCAN's by 27%. HSE06's changes between metals were off by 17% of the measured changes, within our bar of 50%. HSE06's gap of amorphous InGaZnO₄ is 21% under measured ones, and DD-PBE0's and HISS's are 8 to 9% over."], "members": [{"member": "cell 1, site 114", "r²SCAN": 0.69}, {"member": "cell 1, site 127", "note": "Its charges' forms lie 6.2 Å apart.", "r²SCAN": 0.75}, {"member": "cell 2, site 149", "note": "Its charges' forms lie 7.5 Å apart.", "r²SCAN": -0.06}, {"member": "cell 2, site 156", "r²SCAN": 0.08}, {"member": "cell 3, site 167", "note": "Its charges' forms lie 5.0 Å apart.", "r²SCAN": 0.76}, {"member": "cell 3, site 93", "note": "Its charges' forms lie 3.2 Å apart."}, {"member": "cell 4, site 104", "note": "Its charges' forms lie 5.7 Å apart.", "r²SCAN": 0.9}, {"member": "cell 4, site 161", "r²SCAN": 0.93}, {"member": "cell 5, site 118", "note": "Its charges' forms lie 5.7 Å apart.", "r²SCAN": 0.75}, {"member": "cell 5, site 164", "note": "Its charges' forms lie 7.6 Å apart."}, {"member": "cell 6, site 112", "note": "Its defect led to a lower form of the cell. Its charges' forms lie 6.8 Å apart.", "r²SCAN": 0.61}, {"member": "cell 6, site 79", "note": "Its charges' forms lie 5.9 Å apart.", "r²SCAN": 0.92}, {"member": "cell 7, site 112", "note": "Its charges' forms lie 6.6 Å apart.", "r²SCAN": 0.44}, {"member": "cell 7, site 136", "note": "Its charges' forms lie 5.8 Å apart.", "r²SCAN": -0.12}, {"member": "cell 8, site 138", "note": "Its defect led to a lower form of the cell. Its charges' forms lie 2.4 Å apart.", "r²SCAN": 0.36}, {"member": "cell 8, site 148", "r²SCAN": 0.95}], "agreement": {"margin": 0.05, "all methods": {"on_each_member's_sign": {"agree": 12, "disagree": 2}, "on_each_pair's_order": {"agree": 64, "disagree": 13, "too_close_to_tell": 14}}}}, {"quantity": "the level (−1/−2) over the valence edge, in eV", "methods_and_checks": ["Plane-wave PAW DFT in our DFT code, in periodic amorphous cells of about 72 metal atoms that a learned potential quenched and r²SCAN relaxed. r²SCAN found the structures, and the hybrids are single points there. DD-PBE0 has 1/ε∞ of exact exchange, and HISS is a double range-separated hybrid. Each site is an O that was chosen at random, apart from its cell's others. \"HSE06, relaxed\" is no single point, but has each structure converged again in HSE06. At each charge DFT relaxed starting structures about the site. Where a first round of those gave a form of the wanted sort, with an even number of electrons, a learned potential proposed more. The lowest form of that sort was taken, which needn't be the lowest in the cell. Where hops were searched, it then settled, step by step, into any lower minimum that it reaches with its charge kept, either over less than 0.2 eV or, if that minimum is no hop away, by a way no higher than its lowest hop. The film wasn't annealed about it. At −2 the added O is an oxide ion like the rest, and is taken to be the one that is left over when all O are matched to the perfect film's sites by the least movement. At 0 two O are bonded, as a peroxide. The first starts lay within about 3.5 Å of the chosen O, and were followed wherever they relaxed to. The charge −1, which has one hole within 4.2 Å of the added O, was searched from their forms. A single hole counts as trapped if two atoms have at least 0.45 of its spin in r²SCAN, by Hirshfeld's moments. r²SCAN tends to spread a hole, and to distort the film too little about it. It may find none where a hybrid would, and the hybrids' single points may bind one too weakly. That, or a missed form, would make the correlation energy U too low. So a hole was also relaxed in HSE06 directly, with the metals pushed back from one O near the defect, and the spin set there. It began from r²SCAN's lowest minimum, or from the form with no hole, and r²SCAN's starts may include its result. In \"HSE06, relaxed\", levels and comparisons between sites take the lower of the two forms, unless that hole went over 4.2 Å away. Where it's over 0.1 eV the lower, those comparisons leave out the other methods' values that involve this charge, as a film's means always do. They leave out those values in every method where HSE06's hole didn't stay at the defect, and r²SCAN's lies over 0.2 eV above one that spread or went elsewhere. A formation energy has the Fermi level at the same method's conduction edge, counts O from ½O₂ at rest, and has Kumagai and Oba's correction for a charge's images. A level (q/q′) is the Fermi level at which those charges' lowest forms tie. Unless they say otherwise, levels are counted from the same method's conduction edge in the perfect cell, with its atoms at rest, so a positive one is in the band. The valence edge is that cell's highest filled level, and a level under it means that the holes would rather be in the band. Two charges' forms may lie at different places, and what is calculated from both then includes the energy of that move. A site that has no such form, as one that traps nothing, has no value. At 30 sites of ten such defects in three compositions, r²SCAN's search was repeated with up to twice the starts and other random shakes. Of their 55 forms, 51 kept their energy within 0.05 eV. The other four differed by 0.3 to 0.5 eV (20 to 35% of r²SCAN's mean gap), two each way, so a search can miss a lower form. In cells four times as large, relaxed again in r²SCAN at the lower cutoff and with no new search, 55 formation energies moved by 0.13 eV, and 39 levels by 0.12 (root mean squares; both about 9% of that gap). Those of charged added O, of two holes and of two trapped electrons moved by up to 0.5. At the same structures, 16 r²SCAN levels differed in VASP by 0.04 eV, and 47 formation energies by 0.08 (root mean squares; 3 and 6% of that gap). From each method's conduction edge, 27 two-electron levels of added O, and of N, F or Cl in an O's place, lay on average 0.60 eV higher in r²SCAN than in the RPA with G₀W₀'s edge, and 0.42 higher in HSE06 (20 and 14% of G₀W₀'s gap). DD-PBE0's and HISS's differed from the RPA's by 2 and 4% of it (root mean squares). No energy or level of this defect in an amorphous film was compared with a measurement, so those and their trends with composition are unchecked. We found no sound measured energy of a peroxide of In, Ga or Zn. In crystals, the enthalpies of making Li₂O₂, SrO₂ and BaO₂ from their metals' oxides and O₂ were compared with measured ones, at 298 K and with r²SCAN's harmonic modes. HSE06's were too high by 0.29 eV for each added O (a root mean square; 49% of their size), which misses our bar of 0.2 eV, DD-PBE0's by 49%, HISS's by 41% and r²SCAN's by 27%. HSE06's changes between metals were off by 17% of the measured changes, within our bar of 50%. HSE06's gap of amorphous InGaZnO₄ is 21% under measured ones, and DD-PBE0's and HISS's are 8 to 9% over."], "members": [{"member": "cell 1, site 114", "r²SCAN": 0.53}, {"member": "cell 1, site 127", "r²SCAN": 0.53}, {"member": "cell 2, site 149", "r²SCAN": -0.08}, {"member": "cell 2, site 156", "r²SCAN": -0.08}, {"member": "cell 3, site 167", "r²SCAN": 0.01}, {"member": "cell 3, site 93"}, {"member": "cell 4, site 104", "note": "A form of it settled lower while its hops were searched.", "r²SCAN": -0.01}, {"member": "cell 4, site 161", "r²SCAN": 0.86}, {"member": "cell 5, site 118", "note": "Its charges' forms lie 2.7 Å apart. A form of it settled lower while its hops were searched.", "r²SCAN": 0.48}, {"member": "cell 5, site 164"}, {"member": "cell 6, site 112", "note": "Its defect led to a lower form of the cell.", "r²SCAN": 0.29}, {"member": "cell 6, site 79", "note": "A form of it settled lower while its hops were searched.", "r²SCAN": 0.61}, {"member": "cell 7, site 112", "r²SCAN": 0.56}, {"member": "cell 7, site 136", "r²SCAN": 0.4}, {"member": "cell 8, site 138", "note": "Its defect led to a lower form of the cell.", "r²SCAN": 0.58}, {"member": "cell 8, site 148", "note": "Its charges' forms lie 3.1 Å apart.", "r²SCAN": 0.2}]}, {"quantity": "the correlation energy U, which is the second electron's level less the first's, in eV", "methods_and_checks": ["Plane-wave PAW DFT in our DFT code, in periodic amorphous cells of about 72 metal atoms that a learned potential quenched and r²SCAN relaxed. r²SCAN found the structures, and the hybrids are single points there. DD-PBE0 has 1/ε∞ of exact exchange, and HISS is a double range-separated hybrid. Each site is an O that was chosen at random, apart from its cell's others. \"HSE06, relaxed\" is no single point, but has each structure converged again in HSE06. At each charge DFT relaxed starting structures about the site. Where a first round of those gave a form of the wanted sort, with an even number of electrons, a learned potential proposed more. The lowest form of that sort was taken, which needn't be the lowest in the cell. Where hops were searched, it then settled, step by step, into any lower minimum that it reaches with its charge kept, either over less than 0.2 eV or, if that minimum is no hop away, by a way no higher than its lowest hop. The film wasn't annealed about it. At −2 the added O is an oxide ion like the rest, and is taken to be the one that is left over when all O are matched to the perfect film's sites by the least movement. At 0 two O are bonded, as a peroxide. The first starts lay within about 3.5 Å of the chosen O, and were followed wherever they relaxed to. The charge −1, which has one hole within 4.2 Å of the added O, was searched from their forms. A single hole counts as trapped if two atoms have at least 0.45 of its spin in r²SCAN, by Hirshfeld's moments. r²SCAN tends to spread a hole, and to distort the film too little about it. It may find none where a hybrid would, and the hybrids' single points may bind one too weakly. That, or a missed form, would make the correlation energy U too low. So a hole was also relaxed in HSE06 directly, with the metals pushed back from one O near the defect, and the spin set there. It began from r²SCAN's lowest minimum, or from the form with no hole, and r²SCAN's starts may include its result. In \"HSE06, relaxed\", levels and comparisons between sites take the lower of the two forms, unless that hole went over 4.2 Å away. Where it's over 0.1 eV the lower, those comparisons leave out the other methods' values that involve this charge, as a film's means always do. They leave out those values in every method where HSE06's hole didn't stay at the defect, and r²SCAN's lies over 0.2 eV above one that spread or went elsewhere. A formation energy has the Fermi level at the same method's conduction edge, counts O from ½O₂ at rest, and has Kumagai and Oba's correction for a charge's images. A level (q/q′) is the Fermi level at which those charges' lowest forms tie. Unless they say otherwise, levels are counted from the same method's conduction edge in the perfect cell, with its atoms at rest, so a positive one is in the band. The valence edge is that cell's highest filled level, and a level under it means that the holes would rather be in the band. Two charges' forms may lie at different places, and what is calculated from both then includes the energy of that move. A site that has no such form, as one that traps nothing, has no value. At 30 sites of ten such defects in three compositions, r²SCAN's search was repeated with up to twice the starts and other random shakes. Of their 55 forms, 51 kept their energy within 0.05 eV. The other four differed by 0.3 to 0.5 eV (20 to 35% of r²SCAN's mean gap), two each way, so a search can miss a lower form. In cells four times as large, relaxed again in r²SCAN at the lower cutoff and with no new search, 55 formation energies moved by 0.13 eV, and 39 levels by 0.12 (root mean squares; both about 9% of that gap). Those of charged added O, of two holes and of two trapped electrons moved by up to 0.5. At the same structures, 16 r²SCAN levels differed in VASP by 0.04 eV, and 47 formation energies by 0.08 (root mean squares; 3 and 6% of that gap). From each method's conduction edge, 27 two-electron levels of added O, and of N, F or Cl in an O's place, lay on average 0.60 eV higher in r²SCAN than in the RPA with G₀W₀'s edge, and 0.42 higher in HSE06 (20 and 14% of G₀W₀'s gap). DD-PBE0's and HISS's differed from the RPA's by 2 and 4% of it (root mean squares). No energy or level of this defect in an amorphous film was compared with a measurement, so those and their trends with composition are unchecked. We found no sound measured energy of a peroxide of In, Ga or Zn. In crystals, the enthalpies of making Li₂O₂, SrO₂ and BaO₂ from their metals' oxides and O₂ were compared with measured ones, at 298 K and with r²SCAN's harmonic modes. HSE06's were too high by 0.29 eV for each added O (a root mean square; 49% of their size), which misses our bar of 0.2 eV, DD-PBE0's by 49%, HISS's by 41% and r²SCAN's by 27%. HSE06's changes between metals were off by 17% of the measured changes, within our bar of 50%. HSE06's gap of amorphous InGaZnO₄ is 21% under measured ones, and DD-PBE0's and HISS's are 8 to 9% over."], "members": [{"member": "cell 1, site 114", "r²SCAN": -0.17}, {"member": "cell 1, site 127", "note": "Its charges' forms lie up to 6.2 Å apart.", "r²SCAN": -0.22}, {"member": "cell 2, site 149", "note": "Its charges' forms lie up to 7.5 Å apart.", "r²SCAN": -0.03}, {"member": "cell 2, site 156", "r²SCAN": -0.16}, {"member": "cell 3, site 167", "note": "Its charges' forms lie up to 5.0 Å apart.", "r²SCAN": -0.75}, {"member": "cell 3, site 93", "note": "Its charges' forms lie up to 3.2 Å apart."}, {"member": "cell 4, site 104", "note": "Its charges' forms lie up to 6.7 Å apart. A form of it settled lower while its hops were searched.", "r²SCAN": -0.91}, {"member": "cell 4, site 161", "r²SCAN": -0.06}, {"member": "cell 5, site 118", "note": "Its charges' forms lie up to 6.9 Å apart. A form of it settled lower while its hops were searched.", "r²SCAN": -0.26}, {"member": "cell 5, site 164", "note": "Its charges' forms lie up to 7.6 Å apart."}, {"member": "cell 6, site 112", "note": "Its defect led to a lower form of the cell. Its charges' forms lie up to 6.9 Å apart.", "r²SCAN": -0.32}, {"member": "cell 6, site 79", "note": "Its charges' forms lie up to 5.9 Å apart. A form of it settled lower while its hops were searched.", "r²SCAN": -0.3}, {"member": "cell 7, site 112", "note": "Its charges' forms lie up to 6.7 Å apart.", "r²SCAN": 0.12}, {"member": "cell 7, site 136", "note": "Its charges' forms lie up to 6.0 Å apart.", "r²SCAN": 0.51}, {"member": "cell 8, site 138", "note": "Its defect led to a lower form of the cell. Its charges' forms lie up to 2.5 Å apart.", "r²SCAN": 0.21}, {"member": "cell 8, site 148", "note": "Its charges' forms lie up to 3.1 Å apart.", "r²SCAN": -0.75}]}, {"quantity": "the formation energy at charge 0, in eV", "methods_and_checks": ["Plane-wave PAW DFT in our DFT code, in periodic amorphous cells of about 72 metal atoms that a learned potential quenched and r²SCAN relaxed. r²SCAN found the structures, and the hybrids are single points there. DD-PBE0 has 1/ε∞ of exact exchange, and HISS is a double range-separated hybrid. Each site is an O that was chosen at random, apart from its cell's others. \"HSE06, relaxed\" is no single point, but has each structure converged again in HSE06. At each charge DFT relaxed starting structures about the site. Where a first round of those gave a form of the wanted sort, with an even number of electrons, a learned potential proposed more. The lowest form of that sort was taken, which needn't be the lowest in the cell. Where hops were searched, it then settled, step by step, into any lower minimum that it reaches with its charge kept, either over less than 0.2 eV or, if that minimum is no hop away, by a way no higher than its lowest hop. The film wasn't annealed about it. At −2 the added O is an oxide ion like the rest, and is taken to be the one that is left over when all O are matched to the perfect film's sites by the least movement. At 0 two O are bonded, as a peroxide. The first starts lay within about 3.5 Å of the chosen O, and were followed wherever they relaxed to. The charge −1, which has one hole within 4.2 Å of the added O, was searched from their forms. A single hole counts as trapped if two atoms have at least 0.45 of its spin in r²SCAN, by Hirshfeld's moments. r²SCAN tends to spread a hole, and to distort the film too little about it. It may find none where a hybrid would, and the hybrids' single points may bind one too weakly. That, or a missed form, would make the correlation energy U too low. So a hole was also relaxed in HSE06 directly, with the metals pushed back from one O near the defect, and the spin set there. It began from r²SCAN's lowest minimum, or from the form with no hole, and r²SCAN's starts may include its result. In \"HSE06, relaxed\", levels and comparisons between sites take the lower of the two forms, unless that hole went over 4.2 Å away. Where it's over 0.1 eV the lower, those comparisons leave out the other methods' values that involve this charge, as a film's means always do. They leave out those values in every method where HSE06's hole didn't stay at the defect, and r²SCAN's lies over 0.2 eV above one that spread or went elsewhere. A formation energy has the Fermi level at the same method's conduction edge, counts O from ½O₂ at rest, and has Kumagai and Oba's correction for a charge's images. A level (q/q′) is the Fermi level at which those charges' lowest forms tie. Unless they say otherwise, levels are counted from the same method's conduction edge in the perfect cell, with its atoms at rest, so a positive one is in the band. The valence edge is that cell's highest filled level, and a level under it means that the holes would rather be in the band. Two charges' forms may lie at different places, and what is calculated from both then includes the energy of that move. A site that has no such form, as one that traps nothing, has no value. At 30 sites of ten such defects in three compositions, r²SCAN's search was repeated with up to twice the starts and other random shakes. Of their 55 forms, 51 kept their energy within 0.05 eV. The other four differed by 0.3 to 0.5 eV (20 to 35% of r²SCAN's mean gap), two each way, so a search can miss a lower form. In cells four times as large, relaxed again in r²SCAN at the lower cutoff and with no new search, 55 formation energies moved by 0.13 eV, and 39 levels by 0.12 (root mean squares; both about 9% of that gap). Those of charged added O, of two holes and of two trapped electrons moved by up to 0.5. At the same structures, 16 r²SCAN levels differed in VASP by 0.04 eV, and 47 formation energies by 0.08 (root mean squares; 3 and 6% of that gap). From each method's conduction edge, 27 two-electron levels of added O, and of N, F or Cl in an O's place, lay on average 0.60 eV higher in r²SCAN than in the RPA with G₀W₀'s edge, and 0.42 higher in HSE06 (20 and 14% of G₀W₀'s gap). DD-PBE0's and HISS's differed from the RPA's by 2 and 4% of it (root mean squares). No energy or level of this defect in an amorphous film was compared with a measurement, so those and their trends with composition are unchecked. We found no sound measured energy of a peroxide of In, Ga or Zn. In crystals, the enthalpies of making Li₂O₂, SrO₂ and BaO₂ from their metals' oxides and O₂ were compared with measured ones, at 298 K and with r²SCAN's harmonic modes. HSE06's were too high by 0.29 eV for each added O (a root mean square; 49% of their size), which misses our bar of 0.2 eV, DD-PBE0's by 49%, HISS's by 41% and r²SCAN's by 27%. HSE06's changes between metals were off by 17% of the measured changes, within our bar of 50%. HSE06's gap of amorphous InGaZnO₄ is 21% under measured ones, and DD-PBE0's and HISS's are 8 to 9% over."], "members": [{"member": "cell 1, site 114", "r²SCAN": 0.97}, {"member": "cell 1, site 127", "r²SCAN": 0.92}, {"member": "cell 2, site 149", "r²SCAN": 1.11}, {"member": "cell 2, site 156", "r²SCAN": 0.98}, {"member": "cell 3, site 167", "r²SCAN": 0.87}, {"member": "cell 3, site 93", "r²SCAN": 0.73}, {"member": "cell 4, site 104", "r²SCAN": 1.24}, {"member": "cell 4, site 161", "r²SCAN": 0.63}, {"member": "cell 5, site 118", "r²SCAN": 0.87}, {"member": "cell 5, site 164", "r²SCAN": 0.7}, {"member": "cell 6, site 112", "note": "Its defect led to a lower form of the cell.", "r²SCAN": 0.91}, {"member": "cell 6, site 79", "r²SCAN": 0.93}, {"member": "cell 7, site 112", "r²SCAN": 1.02}, {"member": "cell 7, site 136", "r²SCAN": 0.86}, {"member": "cell 8, site 138", "note": "Its defect led to a lower form of the cell.", "r²SCAN": 0.86}, {"member": "cell 8, site 148"}]}, {"quantity": "the formation energy at charge −1, in eV", "methods_and_checks": ["Plane-wave PAW DFT in our DFT code, in periodic amorphous cells of about 72 metal atoms that a learned potential quenched and r²SCAN relaxed. r²SCAN found the structures, and the hybrids are single points there. DD-PBE0 has 1/ε∞ of exact exchange, and HISS is a double range-separated hybrid. Each site is an O that was chosen at random, apart from its cell's others. \"HSE06, relaxed\" is no single point, but has each structure converged again in HSE06. At each charge DFT relaxed starting structures about the site. Where a first round of those gave a form of the wanted sort, with an even number of electrons, a learned potential proposed more. The lowest form of that sort was taken, which needn't be the lowest in the cell. Where hops were searched, it then settled, step by step, into any lower minimum that it reaches with its charge kept, either over less than 0.2 eV or, if that minimum is no hop away, by a way no higher than its lowest hop. The film wasn't annealed about it. At −2 the added O is an oxide ion like the rest, and is taken to be the one that is left over when all O are matched to the perfect film's sites by the least movement. At 0 two O are bonded, as a peroxide. The first starts lay within about 3.5 Å of the chosen O, and were followed wherever they relaxed to. The charge −1, which has one hole within 4.2 Å of the added O, was searched from their forms. A single hole counts as trapped if two atoms have at least 0.45 of its spin in r²SCAN, by Hirshfeld's moments. r²SCAN tends to spread a hole, and to distort the film too little about it. It may find none where a hybrid would, and the hybrids' single points may bind one too weakly. That, or a missed form, would make the correlation energy U too low. So a hole was also relaxed in HSE06 directly, with the metals pushed back from one O near the defect, and the spin set there. It began from r²SCAN's lowest minimum, or from the form with no hole, and r²SCAN's starts may include its result. In \"HSE06, relaxed\", levels and comparisons between sites take the lower of the two forms, unless that hole went over 4.2 Å away. Where it's over 0.1 eV the lower, those comparisons leave out the other methods' values that involve this charge, as a film's means always do. They leave out those values in every method where HSE06's hole didn't stay at the defect, and r²SCAN's lies over 0.2 eV above one that spread or went elsewhere. A formation energy has the Fermi level at the same method's conduction edge, counts O from ½O₂ at rest, and has Kumagai and Oba's correction for a charge's images. A level (q/q′) is the Fermi level at which those charges' lowest forms tie. Unless they say otherwise, levels are counted from the same method's conduction edge in the perfect cell, with its atoms at rest, so a positive one is in the band. The valence edge is that cell's highest filled level, and a level under it means that the holes would rather be in the band. Two charges' forms may lie at different places, and what is calculated from both then includes the energy of that move. A site that has no such form, as one that traps nothing, has no value. At 30 sites of ten such defects in three compositions, r²SCAN's search was repeated with up to twice the starts and other random shakes. Of their 55 forms, 51 kept their energy within 0.05 eV. The other four differed by 0.3 to 0.5 eV (20 to 35% of r²SCAN's mean gap), two each way, so a search can miss a lower form. In cells four times as large, relaxed again in r²SCAN at the lower cutoff and with no new search, 55 formation energies moved by 0.13 eV, and 39 levels by 0.12 (root mean squares; both about 9% of that gap). Those of charged added O, of two holes and of two trapped electrons moved by up to 0.5. At the same structures, 16 r²SCAN levels differed in VASP by 0.04 eV, and 47 formation energies by 0.08 (root mean squares; 3 and 6% of that gap). From each method's conduction edge, 27 two-electron levels of added O, and of N, F or Cl in an O's place, lay on average 0.60 eV higher in r²SCAN than in the RPA with G₀W₀'s edge, and 0.42 higher in HSE06 (20 and 14% of G₀W₀'s gap). DD-PBE0's and HISS's differed from the RPA's by 2 and 4% of it (root mean squares). No energy or level of this defect in an amorphous film was compared with a measurement, so those and their trends with composition are unchecked. We found no sound measured energy of a peroxide of In, Ga or Zn. In crystals, the enthalpies of making Li₂O₂, SrO₂ and BaO₂ from their metals' oxides and O₂ were compared with measured ones, at 298 K and with r²SCAN's harmonic modes. HSE06's were too high by 0.29 eV for each added O (a root mean square; 49% of their size), which misses our bar of 0.2 eV, DD-PBE0's by 49%, HISS's by 41% and r²SCAN's by 27%. HSE06's changes between metals were off by 17% of the measured changes, within our bar of 50%. HSE06's gap of amorphous InGaZnO₄ is 21% under measured ones, and DD-PBE0's and HISS's are 8 to 9% over."], "members": [{"member": "cell 1, site 114", "note": "Its own metals are Ga2Zn.", "r²SCAN": -0.43}, {"member": "cell 1, site 127", "note": "Its own metals are Ga2Zn.", "r²SCAN": -0.43}, {"member": "cell 2, site 149", "note": "Its own metals are Ga2Zn.", "r²SCAN": -0.49}, {"member": "cell 2, site 156", "note": "Its own metals are Ga2Zn.", "r²SCAN": -0.49}, {"member": "cell 3, site 167", "note": "Its own metals are Ga3.", "r²SCAN": 0.0}, {"member": "cell 3, site 93", "note": "Its own metals are Ga3."}, {"member": "cell 4, site 104", "note": "Its own metals are GaZn2.", "r²SCAN": 0.21}, {"member": "cell 4, site 161", "note": "Its own metals are GaZn2.", "r²SCAN": -0.38}, {"member": "cell 5, site 118", "note": "Its own metals are Ga2Zn.", "r²SCAN": -0.42}, {"member": "cell 5, site 164", "note": "Its own metals are Ga2Zn."}, {"member": "cell 6, site 112", "note": "Its own metals are Ga2Zn2. Its defect led to a lower form of the cell.", "r²SCAN": -0.37}, {"member": "cell 6, site 79", "note": "Its own metals are GaZn3.", "r²SCAN": -0.19}, {"member": "cell 7, site 112", "note": "Its own metals are Ga2Zn2.", "r²SCAN": -0.2}, {"member": "cell 7, site 136", "note": "Its own metals are GaZn2.", "r²SCAN": -0.91}, {"member": "cell 8, site 138", "note": "Its own metals are Zn3. Its defect led to a lower form of the cell.", "r²SCAN": -0.62}, {"member": "cell 8, site 148", "note": "Its own metals are GaZn.", "r²SCAN": -0.28}], "agreement": {"margin": 0.05, "all methods": {"on_each_member's_sign": {"agree": 9, "disagree": 2, "too_close_to_tell": 3}, "on_each_pair's_order": {"agree": 67, "disagree": 8, "too_close_to_tell": 16}}}}, {"quantity": "the formation energy at charge −2, in eV", "methods_and_checks": ["Plane-wave PAW DFT in our DFT code, in periodic amorphous cells of about 72 metal atoms that a learned potential quenched and r²SCAN relaxed. r²SCAN found the structures, and the hybrids are single points there. DD-PBE0 has 1/ε∞ of exact exchange, and HISS is a double range-separated hybrid. Each site is an O that was chosen at random, apart from its cell's others. \"HSE06, relaxed\" is no single point, but has each structure converged again in HSE06. At each charge DFT relaxed starting structures about the site. Where a first round of those gave a form of the wanted sort, with an even number of electrons, a learned potential proposed more. The lowest form of that sort was taken, which needn't be the lowest in the cell. Where hops were searched, it then settled, step by step, into any lower minimum that it reaches with its charge kept, either over less than 0.2 eV or, if that minimum is no hop away, by a way no higher than its lowest hop. The film wasn't annealed about it. At −2 the added O is an oxide ion like the rest, and is taken to be the one that is left over when all O are matched to the perfect film's sites by the least movement. At 0 two O are bonded, as a peroxide. The first starts lay within about 3.5 Å of the chosen O, and were followed wherever they relaxed to. The charge −1, which has one hole within 4.2 Å of the added O, was searched from their forms. A single hole counts as trapped if two atoms have at least 0.45 of its spin in r²SCAN, by Hirshfeld's moments. r²SCAN tends to spread a hole, and to distort the film too little about it. It may find none where a hybrid would, and the hybrids' single points may bind one too weakly. That, or a missed form, would make the correlation energy U too low. So a hole was also relaxed in HSE06 directly, with the metals pushed back from one O near the defect, and the spin set there. It began from r²SCAN's lowest minimum, or from the form with no hole, and r²SCAN's starts may include its result. In \"HSE06, relaxed\", levels and comparisons between sites take the lower of the two forms, unless that hole went over 4.2 Å away. Where it's over 0.1 eV the lower, those comparisons leave out the other methods' values that involve this charge, as a film's means always do. They leave out those values in every method where HSE06's hole didn't stay at the defect, and r²SCAN's lies over 0.2 eV above one that spread or went elsewhere. A formation energy has the Fermi level at the same method's conduction edge, counts O from ½O₂ at rest, and has Kumagai and Oba's correction for a charge's images. A level (q/q′) is the Fermi level at which those charges' lowest forms tie. Unless they say otherwise, levels are counted from the same method's conduction edge in the perfect cell, with its atoms at rest, so a positive one is in the band. The valence edge is that cell's highest filled level, and a level under it means that the holes would rather be in the band. Two charges' forms may lie at different places, and what is calculated from both then includes the energy of that move. A site that has no such form, as one that traps nothing, has no value. At 30 sites of ten such defects in three compositions, r²SCAN's search was repeated with up to twice the starts and other random shakes. Of their 55 forms, 51 kept their energy within 0.05 eV. The other four differed by 0.3 to 0.5 eV (20 to 35% of r²SCAN's mean gap), two each way, so a search can miss a lower form. In cells four times as large, relaxed again in r²SCAN at the lower cutoff and with no new search, 55 formation energies moved by 0.13 eV, and 39 levels by 0.12 (root mean squares; both about 9% of that gap). Those of charged added O, of two holes and of two trapped electrons moved by up to 0.5. At the same structures, 16 r²SCAN levels differed in VASP by 0.04 eV, and 47 formation energies by 0.08 (root mean squares; 3 and 6% of that gap). From each method's conduction edge, 27 two-electron levels of added O, and of N, F or Cl in an O's place, lay on average 0.60 eV higher in r²SCAN than in the RPA with G₀W₀'s edge, and 0.42 higher in HSE06 (20 and 14% of G₀W₀'s gap). DD-PBE0's and HISS's differed from the RPA's by 2 and 4% of it (root mean squares). No energy or level of this defect in an amorphous film was compared with a measurement, so those and their trends with composition are unchecked. We found no sound measured energy of a peroxide of In, Ga or Zn. In crystals, the enthalpies of making Li₂O₂, SrO₂ and BaO₂ from their metals' oxides and O₂ were compared with measured ones, at 298 K and with r²SCAN's harmonic modes. HSE06's were too high by 0.29 eV for each added O (a root mean square; 49% of their size), which misses our bar of 0.2 eV, DD-PBE0's by 49%, HISS's by 41% and r²SCAN's by 27%. HSE06's changes between metals were off by 17% of the measured changes, within our bar of 50%. HSE06's gap of amorphous InGaZnO₄ is 21% under measured ones, and DD-PBE0's and HISS's are 8 to 9% over."], "members": [{"member": "cell 1, site 114", "note": "Its own metals are Ga2Zn.", "r²SCAN": -1.99}, {"member": "cell 1, site 127", "note": "Its own metals are Ga2Zn.", "r²SCAN": -1.99}, {"member": "cell 2, site 149", "note": "Its own metals are Ga2Zn.", "r²SCAN": -2.12}, {"member": "cell 2, site 156", "note": "Its own metals are Ga2Zn.", "r²SCAN": -2.12}, {"member": "cell 3, site 167", "note": "Its own metals are Ga3.", "r²SCAN": -1.62}, {"member": "cell 3, site 93", "note": "Its own metals are Ga3.", "r²SCAN": -2.28}, {"member": "cell 4, site 104", "note": "Its own metals are Ga2Zn. A form of it settled lower while its hops were searched.", "r²SCAN": -1.73}, {"member": "cell 4, site 161", "note": "Its own metals are GaZn2.", "r²SCAN": -1.45}, {"member": "cell 5, site 118", "note": "Its own metals are Ga3Zn. A form of it settled lower while its hops were searched.", "r²SCAN": -1.98}, {"member": "cell 5, site 164", "note": "Its own metals are Ga2Zn2.", "r²SCAN": -2.71}, {"member": "cell 6, site 112", "note": "Its own metals are Ga2Zn2. Its defect led to a lower form of the cell.", "r²SCAN": -1.98}, {"member": "cell 6, site 79", "note": "Its own metals are GaZn3. A form of it settled lower while its hops were searched.", "r²SCAN": -1.61}, {"member": "cell 7, site 112", "note": "Its own metals are Ga2Zn2.", "r²SCAN": -1.29}, {"member": "cell 7, site 136", "note": "Its own metals are GaZn3.", "r²SCAN": -2.17}, {"member": "cell 8, site 138", "note": "Its own metals are GaZn3. Its defect led to a lower form of the cell.", "r²SCAN": -1.89}, {"member": "cell 8, site 148", "note": "Its own metals are Ga2Zn2.", "r²SCAN": -2.13}], "agreement": {"margin": 0.05, "all methods": {"on_each_member's_sign": {"agree": 16, "disagree": 0}, "on_each_pair's_order": {"agree": 98, "disagree": 5, "too_close_to_tell": 17}}}}]}